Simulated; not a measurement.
{"formula": "Ni3Ge2S2", "space_group": "R-3m", "property": "Bader charges", "method": {"name": "r²SCAN, with Bader's analysis of the density", "program": "our DFT code", "known_error": "In our tests on over 100 crystals, our DFT code's and VASP's mean charges of an element differed by 0.01 e in the median, and by about 0.3 e at most, in perchlorates, where our DFT code's match a calculation with all the electrons."}, "notes": ["Sites are numbered by element in the order of the structure's list, and are given only where an element's atoms differ by 0.05 e or more.", "A Bader charge is not an oxidation state: in a salt it's usually smaller, and in an alloy it also counts how the atoms share the space.", "Our own script averages the atoms' charges, and gives any maximum of the density on a bond between two like atoms of a non-metal or metalloid to those atoms.", "Electrons between the atoms, as in an electride, count as an atom's unless the density has a maximum there."], "values": {"mean_charges_e": {"Ni": 0.2, "Ge": 0.39, "S": -0.69}, "charges_of_unlike_sites_e": {"Ge1": 0.36, "Ge2": 0.41}, "mean_basin_volumes_Å3": {"Ni": 11.2, "Ge": 16.3, "S": 17.7}}, "structure": {"cell": {"a": 5.328, "c": 12.39}, "sites": [["Ni", "9d", 0.5, 0, 0.5], ["Ge", "3a", 0, 0, 0], ["Ge", "3b", 0, 0, 0.5], ["S", "6c", 0, 0, 0.2869]], "relaxed_in": "r²SCAN", "starting_structure": "a calculated one from the Alexandria database"}, "ground_state": {"method": "r²SCAN", "program": "our DFT code", "energy_above_hull_meV_per_atom": 141, "magnetic_order": "none"}, "run_times": {"this_property": ["Our DFT code, r²SCAN single point with Bader charges (7 atoms, 1,024 k-points): 18 s on 4 vCPUs (AMD EPYC)."]}}